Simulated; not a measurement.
{"formula": "Co3Mn3S8", "space_group": "R-3m", "property": "electric field gradients and quadrupole couplings", "method": {"name": "r²SCAN", "program": "dft", "known_error": "In our tests on 74 crystals, none a known magnet or with a U, 83 quadrupole couplings lay typically 10% from the measured ones, but small ones can be far off, and in four salts with nearly degenerate d orbitals Fe's Mössbauer splittings were mostly 1.6 to 3 times too large."}, "notes": ["The gradients are for atoms at rest. Vzz is the tensor's principal value of largest size. A coupling is the size of eQVzz/h, for the isotope's tabulated quadrupole moment Q (Stone, IAEA, INDC(NDS)-0833, 2021). A site's number counts its element's sites in the structure's order.", "The remaining notes are on the crystal's structure and ground state.", "Without a U, r²SCAN can turn an insulating sulfide or selenide with moments into a metal, as r²SCAN did GaV₄S₈ in our tests, though most such metals had no gap in HSE06 either.", "r²SCAN can give a metal moments that are too large, or that the real one lacks, and can choose the wrong order."], "caution": "Some of these results are doubtful; see the notes after them.", "structure": {"cell": {"a": 6.891, "c": 17.009}, "sites": [["Co", "9d", 0.5, 0, 0.5], ["Mn", "3a", 0, 0, 0], ["Mn", "6c", 0, 0, 0.3745], ["S", "6c", 0, 0, 0.2345], ["S", "18h", 0.152, 0.848, 0.0931]], "relaxed_in": "r²SCAN", "starting_structure": "a calculated one from the Alexandria database"}, "values": {"sites": {"Co": {"Vzz_1e21_V_per_m2": -1.51, "asymmetry": 0.84, "Vzz_axis": "at 45° to its shortest bond (to S)", "isotope": "59Co", "quadrupole_coupling_size_MHz": 15.3, "highest_NQR_line_MHz": 3.04}, "Mn1": {"Vzz_1e21_V_per_m2": -1.33, "asymmetry": 0.0, "isotope": "55Mn", "quadrupole_coupling_size_MHz": 10.6, "highest_NQR_line_MHz": 3.17}, "Mn2": {"Vzz_1e21_V_per_m2": -1.49, "asymmetry": 0.0, "isotope": "55Mn", "quadrupole_coupling_size_MHz": 11.9, "highest_NQR_line_MHz": 3.57}, "S1": {"Vzz_1e21_V_per_m2": -0.95, "asymmetry": 0.0, "isotope": "33S", "quadrupole_coupling_size_MHz": 1.59, "highest_NQR_line_MHz": 0.795}, "S2": {"Vzz_1e21_V_per_m2": -4.18, "asymmetry": 0.26, "isotope": "33S", "quadrupole_coupling_size_MHz": 7.01, "highest_NQR_line_MHz": 3.54}}}, "ground_state": {"method": "r²SCAN", "program": "dft", "energy_above_hull_meV_per_atom": 46, "magnetic_order": "ferrimagnetic", "kind_of_order_is_decided_in_this_method": false}, "notes_on_the_results": {"notes": ["By Löwdin's projections, Co's d orbitals hold 7.73 electrons, and dxy + dx²−y² − (dxz + dyz)/2 − dz² is −0.02, with z along the axis of Vzz. These counts move charge from anions to cations, so they compare only between sites with like neighbours, and to about 0.03 electron. A positive imbalance makes Vzz more positive, but uneven p orbitals, which aren't counted, often outweigh it.", "At Mn1, Mn2, S1 and S2, a coarser mesh of k-points may change the gradient by up to a quarter, or by 0.04 × 10²¹ V/m² where it is small.", "The gradients are those of the magnetic state, whose order, uneven filling of the orbitals or slight distortion can give a site a gradient or an asymmetry that the structure's symmetry forbids. Where it makes a site's atoms differ, the largest is given. Vzz runs from −1.49 to −1.28 at Mn2, from −0.95 to −0.73 at S1 and from −4.18 to −2.80 at S2. An NQR line leaves out the hyperfine field of that order, which would split it.", "Where the asymmetry is near 1, Vzz's sign and axis say little.", "The remaining notes are on the crystal's structure and ground state.", "The magnetic order is undecided, since most of the net moment is that of Mn spins, alone or in chains or layers, on which the other spins' couplings largely cancel, and no order was obtained that differs only in that these alternate.", "The Mn ions lie on a symmetry axis and, by a rough count from the net moment, may have their d level partly filled, and no run started from a Jahn–Teller distortion that alternates from ion to ion. So r²SCAN could have missed a gap that needs such a distortion, or an order of the orbitals or charges.", "In its magnetic order, a distortion shifts atoms by up to 0.02 Å, which is averaged out in the structure that is given."]}, "run_times": {"this_property": ["r²SCAN single point with electric field gradients, 2 runs (14 atoms, spin-polarised): 44 s (7×7×7 k-mesh) and 87 s (9×9×9 k-mesh) on 16 vCPUs (AMD EPYC).", "r²SCAN single point (14 atoms, 7×7×7 k-mesh, spin-polarised): 36 s on 16 vCPUs (AMD EPYC).", "Together these used 45 vCPU-minutes."]}}